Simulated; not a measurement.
{"material": "amorphous Ge₀.₉Al₀.₁O₁.₉₅ on GaN", "family": "amorphous insulators on GaN and silicon carbide", "design": {"channel": "GaN", "host": "Ge", "guest": "Al", "share": 0.1, "nitrogen": 0}, "what": "one periodic stack of amorphous Ge₀.₉Al₀.₁O₁.₉₅ and GaN(0001), with two interfaces", "formula": "Al4Ga120Ge36H18N120O87", "method": "Quenched from the melt with the learned potential PET-MAD, and partly relaxed in r²SCAN with the channel's inner planes held. The barriers use this stack's line-up, HSE06 edges for the channel, and dielectric-dependent PBE0 edges for the vibrating glass. The channel is two mirrored halves, whose backs are capped with hydrogen and face each other across a gap.", "check_against_measurements": {"summary": "Barriers for holes were compared with 18 photoemission values from three groups, mostly of simple oxides on GaN. A change of insulator within one group's values was 0.63 eV off, against 1.03 eV for predicting no change, but among the metal oxides alone it was hardly better than predicting no change. Barriers for electrons failed the same check (1.6 eV off, no better than no change), and oxynitrides, the interface's own dipole and the other properties are unchecked.", "properties": {"barrier for holes": {"bar": "missed, with an error in a change of 0.63 eV, where 0.5 was allowed and predicting no change gives 1.03", "least_change_taken_as_resolved": "0.65 eV"}}, "failed": {"barrier for electrons": "an error in a change of 1.63 eV, against a bar of 0.50 and 1.60 for predicting no change"}}, "known_limit": "Against 12 measured cases on GaN and SiC, ten of this method's conduction edges were within about 0.8 eV, as often high as low. MgO's was about 3 eV too low, and that of an oxide of Al and Ti 1.5 eV too high. So a change in the barrier for electrons between insulators was no better than predicting none.", "caveats": ["By our own rule, a cell is partly crystallised if its cations' strongest Bragg peak is over half a perfect crystal's. Glassy ones have 0.15 to 0.4 of it, and some lie between.", "The hybrid's gaps of these glasses can miss those of real films by about 2 eV either way. Silica's is 9.9 eV against a measured 8.9 (Afanas'ev and Stesmans, 2000), and MgO's barriers on GaN are 2.3 eV for holes and 0.1 for electrons, against a measured 1.2 and 2.8 (Supardan and colleagues, 2019)."], "quench_ps": 14.1, "partly_crystallised": false, "strongest_bragg_peak_of_the_cations": 0.301, "barriers_ev": {"electrons": 1.224, "holes": 2.376}, "r2scan_gap_at_one_k_point_ev": 2.358, "largest_force_left_ev_angstrom": 0.137, "structure_from_learned_potential": {"lattice_angstrom": [[9.567, 5.524, 0.0], [-9.567, 5.524, 0.0], [0.0, 0.0, 48.428]], "sites_fractional": [["Ga", 0.0019, 0.5029, 0.5792], ["Ga", 0.1684, 0.8359, 0.5778], ["Ga", 0.9972, 0.0027, 0.5814], ["Ga", 0.1675, 0.3318, 0.5829], ["Ga", 0.3352, 0.6647, 0.5779], ["Ga", 0.3272, 0.1637, 0.5767], ["Ga", 0.5011, 0.4952, 0.5789], ["Ga", 0.6647, 0.8287, 0.5781], ["Ga", 0.4972, 0.9968, 0.5777], ["Ga", 0.6705, 0.3368, 0.5781], ["Ga", 0.8336, 0.6644, 0.5821], ["Ga", 0.8285, 0.1619, 0.5795], ["N", 0.1676, 0.6676, 0.5651], ["N", 0.3338, 0.999, 0.5645], ["N", 0.1607, 0.1675, 0.5659], ["N", 0.3336, 0.4955, 0.5667], ["N", 0.4998, 0.8329, 0.5654], ["N", 0.4995, 0.3267, 0.5652], ["N", 0.6686, 0.663, 0.5662], ["N", 0.8308, 0.999, 0.5654], ["N", 0.6646, 0.1659, 0.5661], ["N", 0.8352, 0.5017, 0.5658], ["N", 0.999, 0.8349, 0.5679], ["N", 0.9986, 0.3317, 0.5684], ["Ga", 0.1667, 0.6668, 0.5254], ["Ga", 0.3334, 0.9997, 0.5249], ["Ga", 0.1646, 0.1669, 0.526], ["Ga", 0.3329, 0.4983, 0.5262], ["Ga", 0.5002, 0.8333, 0.5253], ["Ga", 0.5001, 0.3325, 0.5253], ["Ga", 0.6676, 0.666, 0.5261], ["Ga", 0.8335, 0.0001, 0.5258], ["Ga", 0.6668, 0.1667, 0.5257], ["Ga", 0.834, 0.5011, 0.5258], ["Ga", 0.9991, 0.8337, 0.5268], ["Ga", 0.0004, 0.333, 0.5269], ["N", 0.0, 0.5, 0.5125], ["N", 0.1667, 0.8333, 0.5125], ["N", 0.0, 0.0, 0.5125], ["N", 0.1667, 0.3333, 0.5125], ["N", 0.3333, 0.6667, 0.5125], ["N", 0.3333, 0.1667, 0.5125], ["N", 0.5, 0.5, 0.5125], ["N", 0.6667, 0.8333, 0.5125], ["N", 0.5, 0.0, 0.5125], ["N", 0.6667, 0.3333, 0.5125], ["N", 0.8333, 0.6667, 0.5125], ["N", 0.8333, 0.1667, 0.5125], ["Ga", 0.0, 0.5, 0.4721], ["Ga", 0.1667, 0.8333, 0.4721], ["Ga", 0.0, 0.0, 0.4721], ["Ga", 0.1667, 0.3333, 0.4721], ["Ga", 0.3333, 0.6667, 0.4721], ["Ga", 0.3333, 0.1667, 0.4721], ["Ga", 0.5, 0.5, 0.4721], ["Ga", 0.6667, 0.8333, 0.4721], ["Ga", 0.5, 0.0, 0.4721], ["Ga", 0.6667, 0.3333, 0.4721], ["Ga", 0.8333, 0.6667, 0.4721], ["Ga", 0.8333, 0.1667, 0.4721], ["N", 0.1667, 0.6667, 0.4589], ["N", 0.3333, 1.0, 0.4589], ["N", 0.1667, 0.1667, 0.4589], ["N", 0.3333, 0.5, 0.4589], ["N", 0.5, 0.8333, 0.4589], ["N", 0.5, 0.3333, 0.4589], ["N", 0.6667, 0.6667, 0.4589], ["N", 0.8333, 1.0, 0.4589], ["N", 0.6667, 0.1667, 0.4589], ["N", 0.8333, 0.5, 0.4589], ["N", 0.0, 0.8333, 0.4589], ["N", 1.0, 0.3333, 0.4589], ["Ga", 0.1667, 0.6667, 0.4185], ["Ga", 0.3333, 1.0, 0.4185], ["Ga", 0.1667, 0.1667, 0.4185], ["Ga", 0.3333, 0.5, 0.4185], ["Ga", 0.5, 0.8333, 0.4185], ["Ga", 0.5, 0.3333, 0.4185], ["Ga", 0.6667, 0.6667, 0.4185], ["Ga", 0.8333, 1.0, 0.4185], ["Ga", 0.6667, 0.1667, 0.4185], ["Ga", 0.8333, 0.5, 0.4185], ["Ga", 0.0, 0.8333, 0.4185], ["Ga", 1.0, 0.3333, 0.4185], ["N", 0.0, 0.5, 0.4053], ["N", 0.1667, 0.8333, 0.4053], ["N", 0.0, 0.0, 0.4053], ["N", 0.1667, 0.3333, 0.4053], ["N", 0.3333, 0.6667, 0.4053], ["N", 0.3333, 0.1667, 0.4053], ["N", 0.5, 0.5, 0.4053], ["N", 0.6667, 0.8333, 0.4053], ["N", 0.5, 0.0, 0.4053], ["N", 0.6667, 0.3333, 0.4053], ["N", 0.8333, 0.6667, 0.4053], ["N", 0.8333, 0.1667, 0.4053], ["Ga", 0.0, 0.5, 0.3648], ["Ga", 0.1667, 0.8333, 0.3648], ["Ga", 0.0, 0.0, 0.3648], ["Ga", 0.1667, 0.3333, 0.3648], ["Ga", 0.3333, 0.6667, 0.3648], ["Ga", 0.3333, 0.1667, 0.3648], ["Ga", 0.5, 0.5, 0.3648], ["Ga", 0.6667, 0.8333, 0.3648], ["Ga", 0.5, 0.0, 0.3648], ["Ga", 0.6667, 0.3333, 0.3648], ["Ga", 0.8333, 0.6667, 0.3648], ["Ga", 0.8333, 0.1667, 0.3648], ["N", 0.1667, 0.6667, 0.3516], ["N", 0.3333, 1.0, 0.3516], ["N", 0.1667, 0.1667, 0.3516], ["N", 0.3333, 0.5, 0.3516], ["N", 0.5, 0.8333, 0.3516], ["N", 0.5, 0.3333, 0.3516], ["N", 0.6667, 0.6667, 0.3516], ["N", 0.8333, 1.0, 0.3516], ["N", 0.6667, 0.1667, 0.3516], ["N", 0.8333, 0.5, 0.3516], ["N", 0.0, 0.8333, 0.3516], ["N", 1.0, 0.3333, 0.3516], ["H", 0.3333, 1.0, 0.3306], ["H", 0.1667, 0.1667, 0.3306], ["H", 0.3333, 0.5, 0.3306], ["H", 0.5, 0.8333, 0.3306], ["H", 0.6667, 0.6667, 0.3306], ["H", 0.6667, 0.1667, 0.3306], ["H", 0.8333, 0.5, 0.3306], ["H", 0.0, 0.8333, 0.3306], ["H", 1.0, 0.3333, 0.3306], ["Ga", 0.0029, 0.4992, 0.0002], ["Ga", 0.1651, 0.8335, 0.0022], ["Ga", 0.005, 0.002, 0.9989], ["Ga", 0.1665, 0.3301, 0.0025], ["Ga", 0.336, 0.6693, 0.0032], ["Ga", 0.3359, 0.1709, 1.0], ["Ga", 0.4998, 0.5033, 0.9981], ["Ga", 0.6691, 0.835, 0.0004], ["Ga", 0.5027, 0.003, 0.9993], ["Ga", 0.668, 0.3348, 0.9986], ["Ga", 0.8331, 0.668, 0.0003], ["Ga", 0.8331, 0.1661, 0.0], ["N", 0.1665, 0.6665, 0.0137], ["N", 0.3341, 0.0004, 0.0123], ["N", 0.1682, 0.1643, 0.0143], ["N", 0.3318, 0.4998, 0.0139], ["N", 0.5028, 0.8365, 0.0141], ["N", 0.5052, 0.3401, 0.0128], ["N", 0.6677, 0.6685, 0.0133], ["N", 0.8375, 0.0001, 0.0128], ["N", 0.6674, 0.1693, 0.0134], ["N", 0.8378, 0.5022, 0.0123], ["N", 0.0003, 0.8338, 0.014], ["N", 0.9978, 0.3334, 0.0136], ["Ga", 0.1661, 0.6662, 0.0542], ["Ga", 0.3343, 0.0008, 0.0533], ["Ga", 0.1667, 0.1653, 0.0539], ["Ga", 0.3339, 0.4996, 0.0539], ["Ga", 0.5014, 0.8348, 0.054], ["Ga", 0.5015, 0.335, 0.053], ["Ga", 0.6665, 0.6667, 0.0533], ["Ga", 0.8343, 0.9999, 0.0532], ["Ga", 0.6669, 0.1675, 0.0533], ["Ga", 0.8336, 0.5001, 0.0531], ["Ga", 0.9994, 0.8336, 0.0538], ["Ga", 0.9991, 0.3331, 0.0538], ["N", 0.0, 0.5, 0.0668], ["N", 0.1667, 0.8333, 0.0668], ["N", 0.0, 0.0, 0.0668], ["N", 0.1667, 0.3333, 0.0668], ["N", 0.3333, 0.6667, 0.0668], ["N", 0.3333, 0.1667, 0.0668], ["N", 0.5, 0.5, 0.0668], ["N", 0.6667, 0.8333, 0.0668], ["N", 0.5, 0.0, 0.0668], ["N", 0.6667, 0.3333, 0.0668], ["N", 0.8333, 0.6667, 0.0668], ["N", 0.8333, 0.1667, 0.0668], ["Ga", 0.0, 0.5, 0.1073], ["Ga", 0.1667, 0.8333, 0.1073], ["Ga", 0.0, 0.0, 0.1073], ["Ga", 0.1667, 0.3333, 0.1073], ["Ga", 0.3333, 0.6667, 0.1073], ["Ga", 0.3333, 0.1667, 0.1073], ["Ga", 0.5, 0.5, 0.1073], ["Ga", 0.6667, 0.8333, 0.1073], ["Ga", 0.5, 0.0, 0.1073], ["Ga", 0.6667, 0.3333, 0.1073], ["Ga", 0.8333, 0.6667, 0.1073], ["Ga", 0.8333, 0.1667, 0.1073], ["N", 0.1667, 0.6667, 0.1205], ["N", 0.3333, 1.0, 0.1205], ["N", 0.1667, 0.1667, 0.1205], ["N", 0.3333, 0.5, 0.1205], ["N", 0.5, 0.8333, 0.1205], ["N", 0.5, 0.3333, 0.1205], ["N", 0.6667, 0.6667, 0.1205], ["N", 0.8333, 1.0, 0.1205], ["N", 0.6667, 0.1667, 0.1205], ["N", 0.8333, 0.5, 0.1205], ["N", 0.0, 0.8333, 0.1205], ["N", 1.0, 0.3333, 0.1205], ["Ga", 0.1667, 0.6667, 0.1609], ["Ga", 0.3333, 1.0, 0.1609], ["Ga", 0.1667, 0.1667, 0.1609], ["Ga", 0.3333, 0.5, 0.1609], ["Ga", 0.5, 0.8333, 0.1609], ["Ga", 0.5, 0.3333, 0.1609], ["Ga", 0.6667, 0.6667, 0.1609], ["Ga", 0.8333, 1.0, 0.1609], ["Ga", 0.6667, 0.1667, 0.1609], ["Ga", 0.8333, 0.5, 0.1609], ["Ga", 0.0, 0.8333, 0.1609], ["Ga", 1.0, 0.3333, 0.1609], ["N", 0.0, 0.5, 0.1741], ["N", 0.1667, 0.8333, 0.1741], ["N", 0.0, 0.0, 0.1741], ["N", 0.1667, 0.3333, 0.1741], ["N", 0.3333, 0.6667, 0.1741], ["N", 0.3333, 0.1667, 0.1741], ["N", 0.5, 0.5, 0.1741], ["N", 0.6667, 0.8333, 0.1741], ["N", 0.5, 0.0, 0.1741], ["N", 0.6667, 0.3333, 0.1741], ["N", 0.8333, 0.6667, 0.1741], ["N", 0.8333, 0.1667, 0.1741], ["Ga", 0.0, 0.5, 0.2145], ["Ga", 0.1667, 0.8333, 0.2145], ["Ga", 0.0, 0.0, 0.2145], ["Ga", 0.1667, 0.3333, 0.2145], ["Ga", 0.3333, 0.6667, 0.2145], ["Ga", 0.3333, 0.1667, 0.2145], ["Ga", 0.5, 0.5, 0.2145], ["Ga", 0.6667, 0.8333, 0.2145], ["Ga", 0.5, 0.0, 0.2145], ["Ga", 0.6667, 0.3333, 0.2145], ["Ga", 0.8333, 0.6667, 0.2145], ["Ga", 0.8333, 0.1667, 0.2145], ["N", 0.1667, 0.6667, 0.2277], ["N", 0.3333, 1.0, 0.2277], ["N", 0.1667, 0.1667, 0.2277], ["N", 0.3333, 0.5, 0.2277], ["N", 0.5, 0.8333, 0.2277], ["N", 0.5, 0.3333, 0.2277], ["N", 0.6667, 0.6667, 0.2277], ["N", 0.8333, 1.0, 0.2277], ["N", 0.6667, 0.1667, 0.2277], ["N", 0.8333, 0.5, 0.2277], ["N", 0.0, 0.8333, 0.2277], ["N", 1.0, 0.3333, 0.2277], ["H", 0.3333, 1.0, 0.2488], ["H", 0.1667, 0.1667, 0.2488], ["H", 0.3333, 0.5, 0.2488], ["H", 0.5, 0.8333, 0.2488], ["H", 0.6667, 0.6667, 0.2488], ["H", 0.6667, 0.1667, 0.2488], ["H", 0.8333, 0.5, 0.2488], ["H", 0.0, 0.8333, 0.2488], ["H", 1.0, 0.3333, 0.2488], ["O", 0.9582, 0.009, 0.6181], ["O", 0.2559, 0.9851, 0.6648], ["O", 0.3956, 0.1733, 0.7523], ["O", 0.2044, 0.9021, 0.8654], ["O", 0.1877, 0.3826, 0.8709], ["O", 0.0473, 0.4081, 0.7588], ["Ge", 0.6529, 0.2364, 0.8358], ["Ge", 0.4152, 0.2961, 0.8271], ["O", 0.7403, 0.3406, 0.6163], ["O", 0.699, 0.1558, 0.6659], ["O", 0.9961, 0.1749, 0.8098], ["O", 0.7585, 0.3063, 0.9027], ["Ge", 0.3075, 0.4137, 0.8978], ["Ge", 0.9863, 0.819, 0.9482], ["O", 0.1089, 0.1475, 0.6687], ["O", 0.6411, 0.8464, 0.9617], ["O", 0.792, 0.6738, 0.7578], ["Ge", 0.1304, 0.5831, 0.7496], ["O", 0.8774, 0.1921, 0.8681], ["O", 0.6596, 0.8222, 0.6154], ["O", 0.4964, 0.2089, 0.6425], ["O", 0.8554, 0.6483, 0.6193], ["O", 0.5396, 0.465, 0.6134], ["O", 0.7145, 0.3518, 0.9621], ["O", 0.1036, 0.1153, 0.7628], ["O", 0.7415, 0.7362, 0.8316], ["O", 0.7985, 0.5388, 0.9128], ["O", 0.4946, 0.5518, 0.963], ["O", 0.626, 0.4541, 0.7235], ["O", 0.7446, 0.7819, 0.896], ["Ge", 0.6151, 0.7835, 0.8254], ["Ge", 0.689, 0.3801, 0.9285], ["Ge", 0.6527, 0.6148, 0.7345], ["Ge", 0.3337, 0.0335, 0.6323], ["O", 0.8425, 0.5756, 0.8079], ["Ge", 0.6676, 0.1755, 0.7003], ["O", 0.8266, 0.2765, 0.7161], ["O", 0.8386, 0.6832, 0.9623], ["Al", 0.8702, 0.3165, 0.7506], ["O", 0.507, 0.21, 0.8173], ["O", 0.4915, 0.7422, 0.9151], ["Ge", 0.6461, 0.1709, 0.6336], ["O", 0.0684, 0.5101, 0.9591], ["Ge", 0.1052, 0.3782, 0.9421], ["O", 0.2676, 0.1151, 0.6123], ["O", 0.5436, 0.4724, 0.831], ["Ge", 0.2293, 0.1367, 0.7387], ["O", 0.1292, 0.0093, 0.8153], ["Ge", 0.8339, 0.5089, 0.6396], ["O", 0.5415, 0.7793, 0.8576], ["O", 0.3052, 0.1967, 0.8552], ["Ge", 0.1262, 0.0079, 0.6807], ["Ge", 0.864, 0.5755, 0.7722], ["O", 0.853, 0.9891, 0.7216], ["Ge", 0.1321, 0.1503, 0.7979], ["O", 0.3787, 0.3768, 0.6624], ["Ge", 0.1651, 0.0208, 0.8508], ["O", 0.9978, 0.9672, 0.8663], ["O", 0.763, 0.9465, 0.6662], ["Ge", 0.2007, 0.3179, 0.6548], ["O", 0.5204, 0.0144, 0.9616], ["O", 0.601, 0.1094, 0.8619], ["O", 0.1979, 0.687, 0.6638], ["O", 0.2051, 0.7284, 0.9126], ["Al", 0.8441, 0.486, 0.8815], ["O", 0.1055, 0.5897, 0.7141], ["O", 0.4921, 0.5731, 0.75], ["Ge", 0.1946, 0.6844, 0.9462], ["Ge", 0.6671, 0.0139, 0.9486], ["O", 0.7699, 0.1137, 0.6176], ["Ge", 0.7314, 0.5682, 0.8337], ["O", 0.0449, 0.6647, 0.7652], ["O", 0.7009, 0.9588, 0.8151], ["O", 0.3077, 0.6849, 0.7586], ["O", 0.5202, 0.3024, 0.9158], ["O", 0.9556, 0.8619, 0.679], ["Ge", 0.8961, 0.8033, 0.8815], ["O", 0.0006, 0.4902, 0.8749], ["O", 0.2627, 0.4974, 0.925], ["Ge", 0.7951, 0.9669, 0.6309], ["O", 0.167, 0.3339, 0.6205], ["Ge", 0.726, 0.1466, 0.8878], ["O", 0.8031, 0.1354, 0.7651], ["O", 0.3668, 0.2152, 0.9644], ["O", 0.2144, 0.8465, 0.6162], ["O", 0.1292, 0.7881, 0.9629], ["O", 0.4785, 0.5211, 0.8866], ["Ge", 0.5184, 0.3851, 0.6447], ["Al", 0.4863, 0.6872, 0.9482], ["Ge", 0.4642, 0.6952, 0.7674], ["O", 0.9901, 0.2919, 0.9159], ["O", 0.0266, 0.5451, 0.6169], ["O", 0.5273, 0.2051, 0.7001], ["O", 0.7238, 0.4044, 0.8521], ["Ge", 0.8171, 0.8767, 0.6926], ["O", 0.9171, 0.4783, 0.6676], ["Ge", 0.5652, 0.7073, 0.8876], ["O", 0.8224, 0.1429, 0.9626], ["Ge", 0.8223, 0.119, 0.8026], ["O", 0.8637, 0.6486, 0.8637], ["O", 0.3178, 0.2854, 0.7166], ["Ge", 0.193, 0.6813, 0.6285], ["Ge", 0.3547, 0.1891, 0.9295], ["O", 0.7824, 0.2441, 0.814], ["O", 0.1406, 0.407, 0.6759], ["O", 0.0129, 0.8229, 0.9113], ["Ge", 0.4796, 0.2917, 0.7239], ["O", 0.7857, 0.4021, 0.7626], ["O", 0.3273, 0.6639, 0.6153], ["Ge", 0.0215, 0.3487, 0.8807], ["O", 0.2549, 0.251, 0.9125], ["O", 0.0295, 0.9798, 0.9616], ["Al", 0.2005, 0.8754, 0.9005], ["O", 0.6202, 0.852, 0.7603], ["O", 0.3432, 0.7047, 0.9642], ["Ge", 0.7179, 0.9939, 0.7393], ["O", 0.1488, 0.9961, 0.7163], ["O", 0.6819, 0.7176, 0.7051], ["O", 0.6825, 0.4679, 0.6602], ["O", 0.6759, 0.0175, 0.9124], ["O", 0.2942, 0.0182, 0.9207], ["O", 0.4758, 0.6834, 0.8032], ["O", 0.4896, 0.0211, 0.6177], ["Ge", 0.0853, 0.5283, 0.6808], ["O", 0.6029, 0.0144, 0.7183], ["O", 0.2986, 0.2969, 0.8025], ["O", 0.1272, 0.2824, 0.9666]]}, "structure_after_r2scan": {"lattice_angstrom": [[9.567, 5.524, 0.0], [-9.567, 5.524, 0.0], [0.0, 0.0, 48.428]], "sites_fractional": [["Ga", 0.0019, 0.5029, 0.5792], ["Ga", 0.1684, 0.8359, 0.5778], ["Ga", 0.9972, 0.0027, 0.5814], ["Ga", 0.1675, 0.3318, 0.5829], ["Ga", 0.3352, 0.6647, 0.5779], ["Ga", 0.3272, 0.1637, 0.5767], ["Ga", 0.5011, 0.4952, 0.5789], ["Ga", 0.6647, 0.8287, 0.5781], ["Ga", 0.4972, 0.9968, 0.5777], ["Ga", 0.6705, 0.3368, 0.5781], ["Ga", 0.8336, 0.6644, 0.5821], ["Ga", 0.8285, 0.1619, 0.5795], ["N", 0.1676, 0.6676, 0.5651], ["N", 0.3338, 0.999, 0.5645], ["N", 0.1607, 0.1675, 0.5659], ["N", 0.3336, 0.4955, 0.5667], ["N", 0.4998, 0.8329, 0.5654], ["N", 0.4995, 0.3267, 0.5652], ["N", 0.6686, 0.663, 0.5662], ["N", 0.8308, 0.999, 0.5654], ["N", 0.6646, 0.1659, 0.5661], ["N", 0.8352, 0.5017, 0.5658], ["N", 0.999, 0.8349, 0.5679], ["N", 0.9986, 0.3317, 0.5684], ["Ga", 0.1667, 0.6668, 0.5254], ["Ga", 0.3334, 0.9997, 0.5249], ["Ga", 0.1646, 0.1669, 0.526], ["Ga", 0.3329, 0.4983, 0.5262], ["Ga", 0.5002, 0.8333, 0.5253], ["Ga", 0.5001, 0.3325, 0.5253], ["Ga", 0.6676, 0.666, 0.5261], ["Ga", 0.8335, 0.0001, 0.5258], ["Ga", 0.6668, 0.1667, 0.5257], ["Ga", 0.834, 0.5011, 0.5258], ["Ga", 0.9991, 0.8337, 0.5268], ["Ga", 0.0004, 0.333, 0.5269], ["N", 0.0, 0.5, 0.5125], ["N", 0.1667, 0.8333, 0.5125], ["N", 0.0, 0.0, 0.5125], ["N", 0.1667, 0.3333, 0.5125], ["N", 0.3333, 0.6667, 0.5125], ["N", 0.3333, 0.1667, 0.5125], ["N", 0.5, 0.5, 0.5125], ["N", 0.6667, 0.8333, 0.5125], ["N", 0.5, 0.0, 0.5125], ["N", 0.6667, 0.3333, 0.5125], ["N", 0.8333, 0.6667, 0.5125], ["N", 0.8333, 0.1667, 0.5125], ["Ga", 0.0, 0.5, 0.4721], ["Ga", 0.1667, 0.8333, 0.4721], ["Ga", 0.0, 0.0, 0.4721], ["Ga", 0.1667, 0.3333, 0.4721], ["Ga", 0.3333, 0.6667, 0.4721], ["Ga", 0.3333, 0.1667, 0.4721], ["Ga", 0.5, 0.5, 0.4721], ["Ga", 0.6667, 0.8333, 0.4721], ["Ga", 0.5, 0.0, 0.4721], ["Ga", 0.6667, 0.3333, 0.4721], ["Ga", 0.8333, 0.6667, 0.4721], ["Ga", 0.8333, 0.1667, 0.4721], ["N", 0.1667, 0.6667, 0.4589], ["N", 0.3333, 1.0, 0.4589], ["N", 0.1667, 0.1667, 0.4589], ["N", 0.3333, 0.5, 0.4589], ["N", 0.5, 0.8333, 0.4589], ["N", 0.5, 0.3333, 0.4589], ["N", 0.6667, 0.6667, 0.4589], ["N", 0.8333, 1.0, 0.4589], ["N", 0.6667, 0.1667, 0.4589], ["N", 0.8333, 0.5, 0.4589], ["N", 0.0, 0.8333, 0.4589], ["N", 1.0, 0.3333, 0.4589], ["Ga", 0.1667, 0.6667, 0.4185], ["Ga", 0.3333, 1.0, 0.4185], ["Ga", 0.1667, 0.1667, 0.4185], ["Ga", 0.3333, 0.5, 0.4185], ["Ga", 0.5, 0.8333, 0.4185], ["Ga", 0.5, 0.3333, 0.4185], ["Ga", 0.6667, 0.6667, 0.4185], ["Ga", 0.8333, 1.0, 0.4185], ["Ga", 0.6667, 0.1667, 0.4185], ["Ga", 0.8333, 0.5, 0.4185], ["Ga", 0.0, 0.8333, 0.4185], ["Ga", 1.0, 0.3333, 0.4185], ["N", 0.0, 0.5, 0.4053], ["N", 0.1667, 0.8333, 0.4053], ["N", 0.0, 0.0, 0.4053], ["N", 0.1667, 0.3333, 0.4053], ["N", 0.3333, 0.6667, 0.4053], ["N", 0.3333, 0.1667, 0.4053], ["N", 0.5, 0.5, 0.4053], ["N", 0.6667, 0.8333, 0.4053], ["N", 0.5, 0.0, 0.4053], ["N", 0.6667, 0.3333, 0.4053], ["N", 0.8333, 0.6667, 0.4053], ["N", 0.8333, 0.1667, 0.4053], ["Ga", 0.0, 0.5, 0.3648], ["Ga", 0.1667, 0.8333, 0.3648], ["Ga", 0.0, 0.0, 0.3648], ["Ga", 0.1667, 0.3333, 0.3648], ["Ga", 0.3333, 0.6667, 0.3648], ["Ga", 0.3333, 0.1667, 0.3648], ["Ga", 0.5, 0.5, 0.3648], ["Ga", 0.6667, 0.8333, 0.3648], ["Ga", 0.5, 0.0, 0.3648], ["Ga", 0.6667, 0.3333, 0.3648], ["Ga", 0.8333, 0.6667, 0.3648], ["Ga", 0.8333, 0.1667, 0.3648], ["N", 0.1667, 0.6667, 0.3516], ["N", 0.3333, 1.0, 0.3516], ["N", 0.1667, 0.1667, 0.3516], ["N", 0.3333, 0.5, 0.3516], ["N", 0.5, 0.8333, 0.3516], ["N", 0.5, 0.3333, 0.3516], ["N", 0.6667, 0.6667, 0.3516], ["N", 0.8333, 1.0, 0.3516], ["N", 0.6667, 0.1667, 0.3516], ["N", 0.8333, 0.5, 0.3516], ["N", 0.0, 0.8333, 0.3516], ["N", 1.0, 0.3333, 0.3516], ["H", 0.3333, 1.0, 0.3306], ["H", 0.1667, 0.1667, 0.3306], ["H", 0.3333, 0.5, 0.3306], ["H", 0.5, 0.8333, 0.3306], ["H", 0.6667, 0.6667, 0.3306], ["H", 0.6667, 0.1667, 0.3306], ["H", 0.8333, 0.5, 0.3306], ["H", 0.0, 0.8333, 0.3306], ["H", 1.0, 0.3333, 0.3306], ["Ga", 0.0029, 0.4992, 0.0002], ["Ga", 0.1651, 0.8335, 0.0022], ["Ga", 0.005, 0.002, 0.9989], ["Ga", 0.1665, 0.3301, 0.0025], ["Ga", 0.336, 0.6693, 0.0032], ["Ga", 0.3359, 0.1709, 1.0], ["Ga", 0.4998, 0.5033, 0.9981], ["Ga", 0.6691, 0.835, 0.0004], ["Ga", 0.5027, 0.003, 0.9993], ["Ga", 0.668, 0.3348, 0.9986], ["Ga", 0.8331, 0.668, 0.0003], ["Ga", 0.8331, 0.1661, 0.0], ["N", 0.1665, 0.6665, 0.0137], ["N", 0.3341, 0.0004, 0.0123], ["N", 0.1682, 0.1643, 0.0143], ["N", 0.3318, 0.4998, 0.0139], ["N", 0.5028, 0.8365, 0.0141], ["N", 0.5052, 0.3401, 0.0128], ["N", 0.6677, 0.6685, 0.0133], ["N", 0.8375, 0.0001, 0.0128], ["N", 0.6674, 0.1693, 0.0134], ["N", 0.8378, 0.5022, 0.0123], ["N", 0.0003, 0.8338, 0.014], ["N", 0.9978, 0.3334, 0.0136], ["Ga", 0.1661, 0.6662, 0.0542], ["Ga", 0.3343, 0.0008, 0.0533], ["Ga", 0.1667, 0.1653, 0.0539], ["Ga", 0.3339, 0.4996, 0.0539], ["Ga", 0.5014, 0.8348, 0.054], ["Ga", 0.5015, 0.335, 0.053], ["Ga", 0.6665, 0.6667, 0.0533], ["Ga", 0.8343, 0.9999, 0.0532], ["Ga", 0.6669, 0.1675, 0.0533], ["Ga", 0.8336, 0.5001, 0.0531], ["Ga", 0.9994, 0.8336, 0.0538], ["Ga", 0.9991, 0.3331, 0.0538], ["N", 0.0, 0.5, 0.0668], ["N", 0.1667, 0.8333, 0.0668], ["N", 0.0, 0.0, 0.0668], ["N", 0.1667, 0.3333, 0.0668], ["N", 0.3333, 0.6667, 0.0668], ["N", 0.3333, 0.1667, 0.0668], ["N", 0.5, 0.5, 0.0668], ["N", 0.6667, 0.8333, 0.0668], ["N", 0.5, 0.0, 0.0668], ["N", 0.6667, 0.3333, 0.0668], ["N", 0.8333, 0.6667, 0.0668], ["N", 0.8333, 0.1667, 0.0668], ["Ga", 0.0, 0.5, 0.1073], ["Ga", 0.1667, 0.8333, 0.1073], ["Ga", 0.0, 0.0, 0.1073], ["Ga", 0.1667, 0.3333, 0.1073], ["Ga", 0.3333, 0.6667, 0.1073], ["Ga", 0.3333, 0.1667, 0.1073], ["Ga", 0.5, 0.5, 0.1073], ["Ga", 0.6667, 0.8333, 0.1073], ["Ga", 0.5, 0.0, 0.1073], ["Ga", 0.6667, 0.3333, 0.1073], ["Ga", 0.8333, 0.6667, 0.1073], ["Ga", 0.8333, 0.1667, 0.1073], ["N", 0.1667, 0.6667, 0.1205], ["N", 0.3333, 1.0, 0.1205], ["N", 0.1667, 0.1667, 0.1205], ["N", 0.3333, 0.5, 0.1205], ["N", 0.5, 0.8333, 0.1205], ["N", 0.5, 0.3333, 0.1205], ["N", 0.6667, 0.6667, 0.1205], ["N", 0.8333, 1.0, 0.1205], ["N", 0.6667, 0.1667, 0.1205], ["N", 0.8333, 0.5, 0.1205], ["N", 0.0, 0.8333, 0.1205], ["N", 1.0, 0.3333, 0.1205], ["Ga", 0.1667, 0.6667, 0.1609], ["Ga", 0.3333, 1.0, 0.1609], ["Ga", 0.1667, 0.1667, 0.1609], ["Ga", 0.3333, 0.5, 0.1609], ["Ga", 0.5, 0.8333, 0.1609], ["Ga", 0.5, 0.3333, 0.1609], ["Ga", 0.6667, 0.6667, 0.1609], ["Ga", 0.8333, 1.0, 0.1609], ["Ga", 0.6667, 0.1667, 0.1609], ["Ga", 0.8333, 0.5, 0.1609], ["Ga", 0.0, 0.8333, 0.1609], ["Ga", 1.0, 0.3333, 0.1609], ["N", 0.0, 0.5, 0.1741], ["N", 0.1667, 0.8333, 0.1741], ["N", 0.0, 0.0, 0.1741], ["N", 0.1667, 0.3333, 0.1741], ["N", 0.3333, 0.6667, 0.1741], ["N", 0.3333, 0.1667, 0.1741], ["N", 0.5, 0.5, 0.1741], ["N", 0.6667, 0.8333, 0.1741], ["N", 0.5, 0.0, 0.1741], ["N", 0.6667, 0.3333, 0.1741], ["N", 0.8333, 0.6667, 0.1741], ["N", 0.8333, 0.1667, 0.1741], ["Ga", 0.0, 0.5, 0.2145], ["Ga", 0.1667, 0.8333, 0.2145], ["Ga", 0.0, 0.0, 0.2145], ["Ga", 0.1667, 0.3333, 0.2145], ["Ga", 0.3333, 0.6667, 0.2145], ["Ga", 0.3333, 0.1667, 0.2145], ["Ga", 0.5, 0.5, 0.2145], ["Ga", 0.6667, 0.8333, 0.2145], ["Ga", 0.5, 0.0, 0.2145], ["Ga", 0.6667, 0.3333, 0.2145], ["Ga", 0.8333, 0.6667, 0.2145], ["Ga", 0.8333, 0.1667, 0.2145], ["N", 0.1667, 0.6667, 0.2277], ["N", 0.3333, 1.0, 0.2277], ["N", 0.1667, 0.1667, 0.2277], ["N", 0.3333, 0.5, 0.2277], ["N", 0.5, 0.8333, 0.2277], ["N", 0.5, 0.3333, 0.2277], ["N", 0.6667, 0.6667, 0.2277], ["N", 0.8333, 1.0, 0.2277], ["N", 0.6667, 0.1667, 0.2277], ["N", 0.8333, 0.5, 0.2277], ["N", 0.0, 0.8333, 0.2277], ["N", 1.0, 0.3333, 0.2277], ["H", 0.3333, 1.0, 0.2488], ["H", 0.1667, 0.1667, 0.2488], ["H", 0.3333, 0.5, 0.2488], ["H", 0.5, 0.8333, 0.2488], ["H", 0.6667, 0.6667, 0.2488], ["H", 0.6667, 0.1667, 0.2488], ["H", 0.8333, 0.5, 0.2488], ["H", 0.0, 0.8333, 0.2488], ["H", 1.0, 0.3333, 0.2488], ["O", 0.9582, 0.009, 0.6181], ["O", 0.2559, 0.9851, 0.6648], ["O", 0.3956, 0.1733, 0.7523], ["O", 0.2044, 0.9021, 0.8654], ["O", 0.1877, 0.3826, 0.8709], ["O", 0.0473, 0.4081, 0.7588], ["Ge", 0.6529, 0.2364, 0.8358], ["Ge", 0.4152, 0.2961, 0.8271], ["O", 0.7403, 0.3406, 0.6163], ["O", 0.699, 0.1558, 0.6659], ["O", 0.9961, 0.1749, 0.8098], ["O", 0.7585, 0.3063, 0.9027], ["Ge", 0.3075, 0.4137, 0.8978], ["Ge", 0.9863, 0.819, 0.9482], ["O", 0.1089, 0.1475, 0.6687], ["O", 0.6411, 0.8464, 0.9617], ["O", 0.792, 0.6738, 0.7578], ["Ge", 0.1304, 0.5831, 0.7496], ["O", 0.8774, 0.1921, 0.8681], ["O", 0.6596, 0.8222, 0.6154], ["O", 0.4964, 0.2089, 0.6425], ["O", 0.8554, 0.6483, 0.6193], ["O", 0.5396, 0.465, 0.6134], ["O", 0.7145, 0.3518, 0.9621], ["O", 0.1036, 0.1153, 0.7628], ["O", 0.7415, 0.7362, 0.8316], ["O", 0.7985, 0.5388, 0.9128], ["O", 0.4946, 0.5518, 0.963], ["O", 0.626, 0.4541, 0.7235], ["O", 0.7446, 0.7819, 0.896], ["Ge", 0.6151, 0.7835, 0.8254], ["Ge", 0.689, 0.3801, 0.9285], ["Ge", 0.6527, 0.6148, 0.7345], ["Ge", 0.3337, 0.0335, 0.6323], ["O", 0.8425, 0.5756, 0.8079], ["Ge", 0.6676, 0.1755, 0.7003], ["O", 0.8266, 0.2765, 0.7161], ["O", 0.8386, 0.6832, 0.9623], ["Al", 0.8702, 0.3165, 0.7506], ["O", 0.507, 0.21, 0.8173], ["O", 0.4915, 0.7422, 0.9151], ["Ge", 0.6461, 0.1709, 0.6336], ["O", 0.0684, 0.5101, 0.9591], ["Ge", 0.1052, 0.3782, 0.9421], ["O", 0.2676, 0.1151, 0.6123], ["O", 0.5436, 0.4724, 0.831], ["Ge", 0.2293, 0.1367, 0.7387], ["O", 0.1292, 0.0093, 0.8153], ["Ge", 0.8339, 0.5089, 0.6396], ["O", 0.5415, 0.7793, 0.8576], ["O", 0.3052, 0.1967, 0.8552], ["Ge", 0.1262, 0.0079, 0.6807], ["Ge", 0.864, 0.5755, 0.7722], ["O", 0.853, 0.9891, 0.7216], ["Ge", 0.1321, 0.1503, 0.7979], ["O", 0.3787, 0.3768, 0.6624], ["Ge", 0.1651, 0.0208, 0.8508], ["O", 0.9978, 0.9672, 0.8663], ["O", 0.763, 0.9465, 0.6662], ["Ge", 0.2007, 0.3179, 0.6548], ["O", 0.5204, 0.0144, 0.9616], ["O", 0.601, 0.1094, 0.8619], ["O", 0.1979, 0.687, 0.6638], ["O", 0.2051, 0.7284, 0.9126], ["Al", 0.8441, 0.486, 0.8815], ["O", 0.1055, 0.5897, 0.7141], ["O", 0.4921, 0.5731, 0.75], ["Ge", 0.1946, 0.6844, 0.9462], ["Ge", 0.6671, 0.0139, 0.9486], ["O", 0.7699, 0.1137, 0.6176], ["Ge", 0.7314, 0.5682, 0.8337], ["O", 0.0449, 0.6647, 0.7652], ["O", 0.7009, 0.9588, 0.8151], ["O", 0.3077, 0.6849, 0.7586], ["O", 0.5202, 0.3024, 0.9158], ["O", 0.9556, 0.8619, 0.679], ["Ge", 0.8961, 0.8033, 0.8815], ["O", 0.0006, 0.4902, 0.8749], ["O", 0.2627, 0.4974, 0.925], ["Ge", 0.7951, 0.9669, 0.6309], ["O", 0.167, 0.3339, 0.6205], ["Ge", 0.726, 0.1466, 0.8878], ["O", 0.8031, 0.1354, 0.7651], ["O", 0.3668, 0.2152, 0.9644], ["O", 0.2144, 0.8465, 0.6162], ["O", 0.1292, 0.7881, 0.9629], ["O", 0.4785, 0.5211, 0.8866], ["Ge", 0.5184, 0.3851, 0.6447], ["Al", 0.4863, 0.6872, 0.9482], ["Ge", 0.4642, 0.6952, 0.7674], ["O", 0.9901, 0.2919, 0.9159], ["O", 0.0266, 0.5451, 0.6169], ["O", 0.5273, 0.2051, 0.7001], ["O", 0.7238, 0.4044, 0.8521], ["Ge", 0.8171, 0.8767, 0.6926], ["O", 0.9171, 0.4783, 0.6676], ["Ge", 0.5652, 0.7073, 0.8876], ["O", 0.8224, 0.1429, 0.9626], ["Ge", 0.8223, 0.119, 0.8026], ["O", 0.8637, 0.6486, 0.8637], ["O", 0.3178, 0.2854, 0.7166], ["Ge", 0.193, 0.6813, 0.6285], ["Ge", 0.3547, 0.1891, 0.9295], ["O", 0.7824, 0.2441, 0.814], ["O", 0.1406, 0.407, 0.6759], ["O", 0.0129, 0.8229, 0.9113], ["Ge", 0.4796, 0.2917, 0.7239], ["O", 0.7857, 0.4021, 0.7626], ["O", 0.3273, 0.6639, 0.6153], ["Ge", 0.0215, 0.3487, 0.8807], ["O", 0.2549, 0.251, 0.9125], ["O", 0.0295, 0.9798, 0.9616], ["Al", 0.2005, 0.8754, 0.9005], ["O", 0.6202, 0.852, 0.7603], ["O", 0.3432, 0.7047, 0.9642], ["Ge", 0.7179, 0.9939, 0.7393], ["O", 0.1488, 0.9961, 0.7163], ["O", 0.6819, 0.7176, 0.7051], ["O", 0.6825, 0.4679, 0.6602], ["O", 0.6759, 0.0175, 0.9124], ["O", 0.2942, 0.0182, 0.9207], ["O", 0.4758, 0.6834, 0.8032], ["O", 0.4896, 0.0211, 0.6177], ["Ge", 0.0853, 0.5283, 0.6808], ["O", 0.6029, 0.0144, 0.7183], ["O", 0.2986, 0.2969, 0.8025], ["O", 0.1272, 0.2824, 0.9666]]}, "definitions": "The barrier for holes is the channel's valence edge less the insulator's, and that for electrons is the insulator's conduction edge less the channel's. By our own rule, the glass's valence edge passes over one filled level for every 20 anions, which in oxides usually puts it 0.2 to 0.7 eV under the highest, and with nitrogen can put it further. Its conduction edge passes over up to as many empty levels that are spread over fewer than ten atoms.", "run_times": ["r²SCAN and HSE06 on the channel's crystal (4 atoms): 11 s on 16 vCPUs (Intel Xeon).", "melt, quench and vibrations of the glass with PET-MAD, 6 runs (115 atoms): 907 to 3,920 s each on 4 vCPUs (AMD EPYC, Intel Xeon).", "r²SCAN relaxation of the glass in the DFT code, 6 runs (115 atoms): 128 to 476 s each on 16 vCPUs (AMD EPYC, Intel Xeon).", "levels of the glass in the DFT code, once with HSE06 and twice with dielectric-dependent PBE0, 6 runs (115 atoms): 392 to 1,211 s each on 16 vCPUs (AMD EPYC).", "melt and quench of the insulator on the channel with PET-MAD, 10 runs (295 atoms): 743 to 2,589 s each on 16 vCPUs (AMD EPYC, Intel Xeon).", "r²SCAN relaxation of the stack in the DFT code, 10 runs (385 atoms): 401 to 747 s each on 16 vCPUs (AMD EPYC)."]}